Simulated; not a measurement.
{"step": "Ru(C2H5)Cp(CO)2* → RuCp(CO)2* + C2H5*", "covered_by": "O*, 8 in the cell, or 5.0 a nm²", "abbreviations": {"Cp": "cyclopentadienyl, C5H5"}, "face": "Ru(0001)", "about": "Part of a network of reactions for the thermal atomic layer deposition of Ru on itself. The slab was cut from the crystal at rev-vdW-DF2's lattice (a = 2.711, c = 4.276 Å), and is 6.4 Å thick, with its lowest 50% of atoms held. In rev-vdW-DF2's tests of this slab with Cl, CO and an adatom, a finer k-mesh than the energies' moved an energy of adsorption by up to 0.01 eV (0.5%), a wider cell (where the site was the same) by 0.01 eV (0.6%), and more held layers by 0.07 eV (3.3%), where the percentages are of those energies' mean size.", "method": "Plane-wave PAW DFT in our DFT code. rev-vdW-DF2 made the structures and vibrations, from starts that learned potentials proposed, and r²SCAN+rVV10, optB88-vdW and RPBE are single points on those structures. optB88-vdW is close kin to rev-vdW-DF2, so their agreement shows little. RPBE has no dispersion, so it binds large fragments too weakly, to the slab and to each other. A star marks what is adsorbed. Energies are electronic, with no zero-point energy unless they say so. PET-MAD ran with D3 dispersion. The slab is Ru100, with its lowest 50 atoms held, in a cell of 1.59 nm² by 25 Å, with a dipole correction. Its k-mesh is 2×2 shifted for structures and 3×3 shifted for energies, which are extrapolated from a Gaussian smearing of 0.2 eV. Each energy had a search for lower electronic states. rev-vdW-DF2's also tested for a magnet, and the other methods have spin only where it found one. In a bond or a structure the slab's atoms are marked (s) and the layer's (l), and z is from the slab's highest atom under the layer alone. Atoms count as bonded within 1.22 times the sum of their covalent radii plus 0.1 Å, and hollows of different stacking aren't told apart. Wavenumbers are with the slab held still, so by the reduced mass the stretch of a bond to one of its atoms is too low, by up to about half where that atom is much the lighter. The layer is held still too, so the stretch of a heavy atom's bond to one of its light atoms can be several times too low. The layer's copies are spectators, and whatever the equation names is added to them. Every structure has that same count, which stay whole on the slab but are arranged anew, and its energy is taken against the layer alone, as its own search arranged it, which needn't be the lowest way. What is added can squeeze the spectators into the rest of a small cell, which can cost more than on a wide face at this coverage. Only a metal atom that is added, bare or in a complex, may bond to spectators, and not if one of its ligands is their like. Any other bond to one counts as another species, and so as another step. Whether such a layer would form, or last at a process's temperature, isn't tested here. Each reactant and product is at its lowest found, in a cell of its own with the whole layer. But Ru(C2H5)Cp(CO)2* was sought by landing the free molecule, so a lower form may lie behind a barrier. A path may pass through such a form, and the values still count from the given one.", "the_layer_alone_in_rev-vdW-DF2": {"copies_by_their_bonds": {"O to 3 Ru": 8}}, "search": "The learned potential PET-MAD began 18 scans and 40 guesses with the bonds half made, tried tops in 112 further arrangements of the spectators, and refined the lowest. DFT tried 3 of its lowest paths, and a lower one may exist. Moves between sites, of the spectators too, are taken to be faster than the step.", "known_errors": ["Against 15 barriers of small molecules on Ru, Rh, Ir and NiAl, derived from measurements (three are those of functionals that match molecular beams, one of them RPBE), the mean absolute error was 0.41 eV (46% of the mean size) in rev-vdW-DF2, 0.50 (55%) in r²SCAN+rVV10, 0.35 (39%) in optB88-vdW and 0.16 (18%) in RPBE. On average rev-vdW-DF2 put the 7 from the gas 0.56 eV (77%) too low, the 5 splittings on the surface 0.29 eV (31%) too low and the 3 recombinations 0.28 eV (22%) too high. In rev-vdW-DF2, 29 differences between them of over 0.2 eV (0.87 on average) were 58% off, and 86% had the right sign. So rev-vdW-DF2 missed our pass mark (0.2 eV and 25%, with differences under 50% off and 85% right in sign). RPBE met it. Trends between faces are barely tested. No measured case had a halogen, a precursor or a large ligand, or was on Mo or a silicide.", "In all 26 whole reactions that were checked against tabulated enthalpies (of metal halides, carbonyls and RuO₄), all four methods put the way from the gaseous precursor to the film too far uphill, by a mean 1.6 to 1.9 eV a molecule (47% to 57% of the mean size). Their spread doesn't show this error, and how it's shared among the steps is unknown.", "That check is of clean faces. Among spectators only two values were checked, water's binding among O on Ru and CO's barrier to burning among O on Rh (with 0.44 of a layer, against the measured 0.5), and the mean absolute error was 0.18 eV (20% of the mean size) in rev-vdW-DF2, 0.33 (37%) in r²SCAN+rVV10, 0.18 (21%) in optB88-vdW and 0.27 (30%) in RPBE. These are too few for a pass.", "A lower arrangement may exist. A fragment that is no step's reactant has seldom had such a start.", "Of 161 random states and tops on covered faces, a search twice as long from another seed found one lower by over 0.1 eV for 29 (18%), by 1.12 eV at most, and only a higher one for 25. It found one for 1 of the 2 that had none.", "In 14 random cases with no spin in the narrower cells, VASP's r²SCAN+rVV10 gave the saddles' heights over their two ends within 0.008 eV of this program's on average (1.0% of their mean size), and 0.04 eV at worst."], "outcome": "The top is a saddle that was converged on DFT's forces, with a negative curvature along its mode. DFT relaxations from its two sides gave the structures before and after it. Those could stop at 0.05 eV/Å, so either may be a shelf and no true minimum.", "top_above_the_reactants_eV": {"covered": {"rev-vdW-DF2": 0.77, "r²SCAN+rVV10": 0.74, "optB88-vdW": 0.88, "RPBE": 1.01, "range": "0.27 eV, 32% of their mean size (0.14 eV without RPBE)"}, "clean": {"rev-vdW-DF2": 0.44, "r²SCAN+rVV10": 0.4, "optB88-vdW": 0.49, "RPBE": 0.65}}, "top_above_the_free_molecule_eV": {"covered": {"rev-vdW-DF2": -1.49, "r²SCAN+rVV10": -1.93, "optB88-vdW": -1.28, "RPBE": 1.32, "range": "3.25 eV, 216% of their mean size (0.65 eV without RPBE)", "signs": "differ, but only by RPBE's"}, "clean": {"rev-vdW-DF2": -2.37, "r²SCAN+rVV10": -2.91, "optB88-vdW": -2.15, "RPBE": 0.31}}, "rise_of_the_top_from_the_clean_face_eV": {"rev-vdW-DF2": 0.89, "r²SCAN+rVV10": 0.98, "optB88-vdW": 0.88, "RPBE": 1.01, "range": "0.13 eV, 14% of their mean size (0.10 eV without RPBE)", "signs": "agree"}, "entrance": "PET-MAD pressed the molecule through the layer onto the slab and lifted it off in several ways, and DFT relaxed only the highest point of the lowest one or two, with the height of its centre held and springs that keep its bonds from stretching far, which can raise it. A point whose layer then moved by over 0.8 Å is passed over, so the easiest way in may be lower. It lay 3.8 Å from the slab, and at -0.27 eV against the free molecule in rev-vdW-DF2. So no clear barrier over the gas was seen, but the potential may hide one further in.", "rates": {"about": "By transition-state theory, at kT/h over the highest in free energy of the top and the two sides, with no tunnelling, diffusion or count of equivalent paths. Where two fragments meet, a constant is per site, and is to be multiplied by both coverages. The adsorbate's atoms vibrate harmonically on a rigid slab, with imaginary modes and those under 50 cm⁻¹ raised to that, which understates the entropy of what is loosely bound. They leave out the layer's own vibrations and the entropy of its arrangements. The products apart have no energy here, so no rise to them is counted.", "°C": [200, 300, 400], "forward": {"rev-vdW-DF2_zero_point_change_to_the_top_eV": -0.11, "rev-vdW-DF2_prefactor_over_the_top_at_300_°C_per_s": "4.9e+12", "log10_rate_constant_per_s": {"rev-vdW-DF2": [5.7, 6.9, 7.8], "r²SCAN+rVV10": [6.0, 7.2, 8.1], "optB88-vdW": [4.5, 5.9, 7.0], "RPBE": [3.1, 4.8, 6.1], "range": [2.9, 2.4, 2.0], "range_without_RPBE": [1.5, 1.3, 1.1]}}, "from_the_gas": {"about": "Of an ideal gas that is trapped at every collision, and then either leaves or takes this step, on 15 sites a nm². It assumes a free way to where the path begins, which may be a ready hole in the layer, so the real chance may be orders of magnitude lower.", "collisions_per_site_and_s_at_10_Pa": [5100.0, 4600.0, 4300.0], "log10_chance_per_collision_if_the_way_in_is_free": {"rev-vdW-DF2": [0.0, 0.0, 0.0], "r²SCAN+rVV10": [0.0, 0.0, 0.0], "optB88-vdW": [0.0, 0.0, 0.0], "RPBE": [-19.9, -17.5, -15.8], "range": [19.9, 17.5, 15.8], "range_without_RPBE": [0.0, 0.0, 0.0]}}}, "in_rev-vdW-DF2": {"apart": {"Ru(C2H5)Cp(CO)2*": "Ru to 3 Ru; C to 3 Ru; O to 1 Ru; C to 1 Ru"}, "along_the_path": {"before": {"eV_against_the_top_on_the_structures_mesh": -0.49, "parting_Ru1–C2_Å": 2.27, "bonded": "Ru to 3 Ru; C to 3 Ru (×2); O to 1 Ru (×2)"}, "top": {"eV_against_the_top_on_the_structures_mesh": 0.0, "parting_Ru1–C2_Å": 2.52, "bonded": "Ru to 3 Ru; C to 1 Ru; C to 3 Ru; O to 1 Ru (×2); C to 2 Ru"}, "after": {"eV_against_the_top_on_the_structures_mesh": -1.18, "parting_Ru1–C2_Å": 3.49, "bonded": "Ru to 3 Ru; C to 1 Ru; H to 1 Ru; C to 3 Ru (×2); O to 1 Ru (×2)"}}, "at_the_top": {"bonds_to_the_slab_Å": {"Ru1–Ru(s)": [2.74, 2.82, 2.84], "C2–Ru(s)": [2.36], "C19–Ru(s)": [2.05, 2.19, 2.26], "O20–Ru(s)": [2.15], "C21–Ru(s)": [2.01, 2.23], "O22–Ru(s)": [2.22]}, "own_bonds_Å": {"Ru1–C2": 2.52, "C2–C5": 1.51, "Ru1–C9": 2.27, "Ru1–C11": 2.27, "C9–C11": 1.42, "Ru1–C13": 2.23, "C11–C13": 1.43, "Ru1–C15": 2.24, "C13–C15": 1.43, "Ru1–C17": 2.25, "C9–C17": 1.43, "C15–C17": 1.43, "Ru1–C19": 2.01, "C19–O20": 1.27, "Ru1–C21": 2.03, "C21–O22": 1.25}, "bader_charge_e": -0.77, "bader_charges_e": {"Ru1": 0.66, "C2": -0.22, "C5": 0.04, "C9": -0.09, "C11": -0.08, "C13": -0.09, "C15": -0.08, "C17": -0.09, "C19": 0.32, "O20": -1.05, "C21": 0.42, "O22": -1.07}, "work_function_eV": {"the_layer_alone": 5.69, "with_it": 4.57}, "wavenumbers_cm-1": "248i 44 64 69 72 100 114 125 147 150 192 215 239 287 291 321 323 331 339 355 374 405 416 428 527 566 569 599 807 811 816 834 838 848 907 909 913 990 997 1005 1041 1045 1073 1104 1136 1244 1323 1331 1339 1342 1344 1365 1398 1401 1410 1439 2614 2650 2938 2989 3021 3129 3134 3146 3148 3157", "to_the_nearest_spectators_Å": ["H16–O(l) 2.45", "H4–O(l) 2.59", "H6–O(l) 3.21"], "structure_Å": "Ru1 0.00 0.00 2.33; C2 -2.28 1.08 2.38; H3 -2.24 0.41 3.26; H4 -3.18 0.64 1.87; C5 -2.50 2.51 2.81; H6 -2.61 3.25 1.96; H7 -3.45 2.59 3.37; H8 -1.68 2.91 3.41; C9 0.24 -1.41 4.09; H10 -0.36 -2.31 4.20; C11 -0.08 -0.12 4.59; H12 -0.97 0.14 5.16; C13 0.96 0.79 4.19; H14 1.00 1.85 4.40; C15 1.93 0.04 3.46; H16 2.85 0.42 3.02; C17 1.48 -1.32 3.38; H18 2.00 -2.13 2.88; C19 0.22 1.78 1.43; O20 0.28 2.93 1.97; C21 -1.33 -1.32 1.54; O22 -2.36 -1.81 2.04; Ru(s) -1.45 0.91 0.18; Ru(s) -0.07 -1.57 -0.01; Ru(s) 1.30 0.87 -0.04; Ru(s) -0.07 3.30 -0.12; Ru(s) -2.82 -1.51 -0.11; O(l) 3.95 -0.78 1.18; O(l) -5.42 1.74 1.20; O(l) -2.70 6.34 1.15"}}, "notes": ["In RPBE the reactant lies above the free molecule at this structure, so barriers and rates from that state mean little there."], "run_times": ["a search for a fragment's layers with the learned potential PET-MAD (137 atoms): 3,325 s on 16 vCPUs (AMD EPYC).", "anneals by molecular dynamics, and relaxations with a learned potential, and not DFT (108 atoms): 91 s on one shared H100.", "relaxations with a learned potential, and not DFT (108 atoms): 1 s on one shared H100.", "rev-vdW-DF2 relaxation of a slab in our DFT code, 4 runs (108 atoms): 76 to 169 s each on 16 vCPUs (AMD EPYC).", "rev-vdW-DF2 single point on a slab in our DFT code, with a search for lower electronic states, 4 runs (108 to 130 atoms): 48 to 1,387 s each on 16 vCPUs (AMD EPYC).", "a search for a fragment's poses with the learned potential PET-MAD (122 atoms): 853 s on 16 vCPUs (AMD EPYC).", "a search for a step's saddles with the learned potential PET-MAD, 2 runs (122 to 130 atoms): 1,216 to 4,158 s each on 16 vCPUs (AMD EPYC).", "a search for a fragment's poses among spectators with the learned potential PET-MAD (130 atoms): 1,267 s on 16 vCPUs (AMD EPYC).", "rev-vdW-DF2 search for a saddle and its ends in our DFT code, with the learned potential PET-MAD choosing the steps (130 atoms): 2,330 s on 16 vCPUs (AMD EPYC).", "r²SCAN+rVV10 single point on a slab in our DFT code, with a search for lower electronic states, 2 runs (108 to 130 atoms): 324 to 403 s each on 16 vCPUs (AMD EPYC).", "optB88-vdW single point on a slab in our DFT code, with a search for lower electronic states, 2 runs (108 to 130 atoms): 111 to 268 s each on 16 vCPUs (AMD EPYC, Intel Xeon).", "RPBE single point on a slab in our DFT code, with a search for lower electronic states, 2 runs (108 to 130 atoms): 74 to 188 s each on 16 vCPUs (AMD EPYC, Intel Xeon).", "rev-vdW-DF2 force constants of an adsorbate by finite differences in our DFT code, 4 runs (130 atoms): 1,164 to 3,942 s each on 16 vCPUs (AMD EPYC, Intel Xeon)."]}